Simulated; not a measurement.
{"formula": "K3GaO3", "space_group": "C2/m", "property": "infrared spectrum", "method": {"name": "r²SCAN, from the harmonic vibrations at Γ and the Born charges", "program": "dft", "known_error": "In our tests of r²SCAN on 200 measured infrared and Raman lines of 41 crystals, half of the frequencies were within 1.6% and nine in ten within 7%, soft ones worst, but no intensity was compared with a measurement."}, "notes": ["By symmetry, the optical modes are 11Ag + 10Bg, seen in Raman spectra alone; and 7Au + 11Bu, seen in infrared spectra alone.", "Only a few kinds of bond are examined in naming a mode's motion, so it may also stretch others.", "The lines are at their harmonic, transverse frequencies. Stability away from Γ wasn't calculated. Intensities are areas, averaged over directions and for a mole of the formula as it's written. A relative one has the largest as 100, and is null where symmetry forbids the line. Brackets give the direction of the field that is absorbed. Only the main shares of the kinetic energy are given.", "The remaining notes are on the crystal's structure and ground state.", "The gap in r²SCAN is typically 20 to 30% too narrow, by our tests."], "caution": "Some of these results are doubtful; see the notes after them.", "structure": {"cell": {"a": 7.108, "b": 11.042, "c": 6.453, "beta": 101.98}, "sites": [["K", "4g", 0, 0.1918, 0], ["K", "4h", 0, 0.2593, 0.5], ["K", "4i", 0.3735, 0, 0.1481], ["Ga", "4i", 0.1706, 0, 0.6471], ["O", "4i", 0.0978, 0, 0.3427], ["O", "8j", 0.2074, 0.3632, 0.2342]], "relaxed_in": "r²SCAN", "starting_structure": "a calculated one from the Materials Project"}, "values": {"infrared_active_lines": 18, "strongest_line_cm-1": 610, "its_intensity_km_per_mol": 453, "total_intensity_km_per_mol": 2454, "highest_polar_longitudinal_frequency_cm-1": 670, "lines": [{"frequency_cm-1": 65, "symmetry": "Bg", "relative_intensity": null, "raman_active": true, "kinetic_energy": "K 94%"}, {"frequency_cm-1": 81, "symmetry": "Bg", "relative_intensity": null, "raman_active": true, "kinetic_energy": "K 51%, O 47%"}, {"frequency_cm-1": 86, "symmetry": "Bu (⊥ b)", "relative_intensity": 0, "raman_active": false, "kinetic_energy": "K 97%"}, {"frequency_cm-1": 97, "symmetry": "Bg", "relative_intensity": null, "raman_active": true, "kinetic_energy": "K 80%, O 16%"}, {"frequency_cm-1": 98, "symmetry": "Au (∥ b)", "relative_intensity": 23, "raman_active": false, "kinetic_energy": "K 55%, O 24%, Ga 20%"}, {"frequency_cm-1": 102, "symmetry": "Ag", "relative_intensity": null, "raman_active": true, "kinetic_energy": "Ga 50%, O 25%, K 25%", "motion": "turns Ga₂O₆ groups"}, {"frequency_cm-1": 106, "symmetry": "Bu (⊥ b)", "relative_intensity": 6, "raman_active": false, "kinetic_energy": "K 89%"}, {"frequency_cm-1": 115, "symmetry": "Ag", "relative_intensity": null, "raman_active": true, "kinetic_energy": "K 97%"}, {"frequency_cm-1": 122, "symmetry": "Au (∥ b)", "relative_intensity": 2, "raman_active": false, "kinetic_energy": "K 81%, O 19%"}, {"frequency_cm-1": 124, "symmetry": "Bg", "relative_intensity": null, "raman_active": true, "kinetic_energy": "K 54%, O 31%"}, {"frequency_cm-1": 126, "symmetry": "Bu (⊥ b)", "relative_intensity": 12, "raman_active": false, "kinetic_energy": "K 74%, Ga 19%"}, {"frequency_cm-1": 130, "symmetry": "Ag", "relative_intensity": null, "raman_active": true, "kinetic_energy": "K 97%"}, {"frequency_cm-1": 143, "symmetry": "Bg", "relative_intensity": null, "raman_active": true, "kinetic_energy": "K 62%, Ga 23%, O 15%"}, {"frequency_cm-1": 152, "symmetry": "Bu (⊥ b)", "relative_intensity": 20, "raman_active": false, "kinetic_energy": "K 67%, Ga 22%"}, {"frequency_cm-1": 153, "symmetry": "Au (∥ b)", "relative_intensity": 4, "raman_active": false, "kinetic_energy": "K 84%, O 15%"}, {"frequency_cm-1": 166, "symmetry": "Ag", "relative_intensity": null, "raman_active": true, "kinetic_energy": "K 75%"}, {"frequency_cm-1": 174, "symmetry": "Bg", "relative_intensity": null, "raman_active": true, "kinetic_energy": "K 88%"}, {"frequency_cm-1": 179, "symmetry": "Bu (⊥ b)", "relative_intensity": 12, "raman_active": false, "kinetic_energy": "K 93%"}, {"frequency_cm-1": 187, "symmetry": "Bg", "relative_intensity": null, "raman_active": true, "kinetic_energy": "K 66%, O 29%"}, {"frequency_cm-1": 195, "symmetry": "Bu (⊥ b)", "relative_intensity": 21, "raman_active": false, "kinetic_energy": "K 73%, Ga 17%"}, {"frequency_cm-1": 212, "symmetry": "Au (∥ b)", "relative_intensity": 22, "raman_active": false, "kinetic_energy": "O 76%, K 21%", "motion": "bends Ga₂O₆ groups"}, {"frequency_cm-1": 215, "symmetry": "Au (∥ b)", "relative_intensity": 0, "raman_active": false, "kinetic_energy": "O 93%", "motion": "bends Ga₂O₆ groups"}, {"frequency_cm-1": 219, "symmetry": "Ag", "relative_intensity": null, "raman_active": true, "kinetic_energy": "K 72%, Ga 19%"}, {"frequency_cm-1": 236, "symmetry": "Bg", "relative_intensity": null, "raman_active": true, "kinetic_energy": "O 99%", "motion": "bends Ga₂O₆ groups"}, {"frequency_cm-1": 247, "symmetry": "Bg", "relative_intensity": null, "raman_active": true, "kinetic_energy": "O 70%, Ga 25%", "motion": "bends Ga₂O₆ groups"}, {"frequency_cm-1": 255, "symmetry": "Ag", "relative_intensity": null, "raman_active": true, "kinetic_energy": "O 50%, Ga 27%, K 24%", "motion": "bends Ga₂O₆ groups"}, {"frequency_cm-1": 268, "symmetry": "Ag", "relative_intensity": null, "raman_active": true, "kinetic_energy": "O 49%, Ga 44%", "motion": "bends Ga₂O₆ groups"}, {"frequency_cm-1": 273, "symmetry": "Bu (⊥ b)", "relative_intensity": 35, "raman_active": false, "kinetic_energy": "O 80%, Ga 17%", "motion": "bends Ga₂O₆ groups"}, {"frequency_cm-1": 286, "symmetry": "Bu (⊥ b)", "relative_intensity": 63, "raman_active": false, "kinetic_energy": "O 86%", "motion": "bends Ga₂O₆ groups"}, {"frequency_cm-1": 329, "symmetry": "Au (∥ b)", "relative_intensity": 30, "raman_active": false, "kinetic_energy": "O 71%, Ga 26%", "motion": "bends Ga₂O₆ groups"}, {"frequency_cm-1": 350, "symmetry": "Ag", "relative_intensity": null, "raman_active": true, "kinetic_energy": "O 69%, Ga 28%", "motion": "bends Ga₂O₆ groups"}, {"frequency_cm-1": 448, "symmetry": "Ag", "relative_intensity": null, "raman_active": true, "kinetic_energy": "O 96%", "motion": "stretches Ga–O antisymmetrically"}, {"frequency_cm-1": 483, "symmetry": "Bu (⊥ b)", "relative_intensity": 76, "raman_active": false, "kinetic_energy": "O 78%, Ga 21%", "motion": "stretches Ga–O"}, {"frequency_cm-1": 509, "symmetry": "Bu (⊥ b)", "relative_intensity": 93, "raman_active": false, "kinetic_energy": "O 81%, Ga 19%", "motion": "stretches Ga–O"}, {"frequency_cm-1": 586, "symmetry": "Ag", "relative_intensity": null, "raman_active": true, "kinetic_energy": "O 93%", "motion": "stretches Ga–O symmetrically"}, {"frequency_cm-1": 603, "symmetry": "Bg", "relative_intensity": null, "raman_active": true, "kinetic_energy": "O 80%, Ga 20%", "motion": "stretches Ga–O antisymmetrically"}, {"frequency_cm-1": 610, "symmetry": "Au (∥ b)", "relative_intensity": 100, "raman_active": false, "kinetic_energy": "O 81%, Ga 19%", "motion": "stretches Ga–O antisymmetrically"}, {"frequency_cm-1": 624, "symmetry": "Bu (⊥ b)", "relative_intensity": 23, "raman_active": false, "kinetic_energy": "O 97%", "motion": "stretches Ga–O symmetrically"}, {"frequency_cm-1": 649, "symmetry": "Ag", "relative_intensity": null, "raman_active": true, "kinetic_energy": "O 93%", "motion": "stretches Ga–O symmetrically"}]}, "ground_state": {"method": "r²SCAN", "program": "dft", "energy_above_hull_meV_per_atom": 0, "magnetic_order": "none"}, "notes_on_the_results": {"notes": ["The second strongest line, at 509 cm⁻¹, is 93% as strong as the strongest, so a small error could make them change places.", "The Born charges, as means over directions and each element's atoms, are 1.13 for K, 2.18 for Ga and −1.85 for O. A line's dipole needn't follow from the mean Born charges, since their principal values run from 1.51 to 2.78 for Ga and from −2.36 to −1.40 for O."]}, "run_times": {"this_property": ["r²SCAN DFPT Γ-point phonons, permittivity and Born charges with their ground state (14 atoms, 36 k-points, further k-points of its own for the field's response): 26 s on 16 vCPUs (AMD EPYC)."]}}